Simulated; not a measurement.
{"material": "amorphous Hf₂Ta₂O₉ on GaN", "family": "amorphous insulators on GaN and silicon carbide", "design": {"channel": "GaN", "host": "Hf", "guest": "Ta", "share": 0.5, "nitrogen": 0}, "what": "one cell of amorphous Hf₂Ta₂O₉", "formula": "Hf16Ta16O72", "method": "Quenched from the melt with the learned potential PET-MAD, which also gave the vibrations, and relaxed with its cell in r²SCAN (our DFT code). The gap with vibrations is from one snapshot, so its difference from the gap at rest is noisy. A gap is at Γ. It passes over one filled level for every 20 anions, and up to as many empty ones that are spread over fewer than ten atoms. The optical permittivity is from r²SCAN in VASP.", "check_against_measurements": {"summary": "Barriers for holes were compared with 18 photoemission values from three groups, mostly of simple oxides on GaN. A change of insulator within one group's values was 0.63 eV off, against 1.03 eV for predicting no change, but among the metal oxides alone it was hardly better than predicting no change. Barriers for electrons failed the same check (1.6 eV off, no better than no change), and oxynitrides, the interface's own dipole and the other properties are unchecked.", "properties": {"barrier for holes": {"bar": "missed, with an error in a change of 0.63 eV, where 0.5 was allowed and predicting no change gives 1.03", "least_change_taken_as_resolved": "0.65 eV"}}, "failed": {"barrier for electrons": "an error in a change of 1.63 eV, against a bar of 0.50 and 1.60 for predicting no change"}}, "known_limit": "Against 12 measured cases on GaN and SiC, ten of this method's conduction edges were within about 0.8 eV, as often high as low. MgO's was about 3 eV too low, and that of an oxide of Al and Ti 1.5 eV too high. So a change in the barrier for electrons between insulators was no better than predicting none.", "caveats": ["By our own rule, a cell is partly crystallised if its cations' strongest Bragg peak is over half a perfect crystal's. Glassy ones have 0.15 to 0.4 of it, and some lie between.", "The hybrid's gaps of these glasses can miss those of real films by about 2 eV either way. Silica's is 9.9 eV against a measured 8.9 (Afanas'ev and Stesmans, 2000), and MgO's barriers on GaN are 2.3 eV for holes and 0.1 for electrons, against a measured 1.2 and 2.8 (Supardan and colleagues, 2019)."], "quench_ps": 14.1, "partly_crystallised": false, "density_g_cm3": 7.751, "optical_permittivity_zz": 4.084, "gap_ev": {"r2scan": 4.309, "hse06": 5.394, "dielectric_dependent_pbe0": 6.114, "dielectric_dependent_pbe0_with_vibrations": 5.684}, "cations": {"Hf": {"anions_around": 6.562, "median_bond_angstrom": 2.104}, "Ta": {"anions_around": 5.438, "median_bond_angstrom": 1.934}}, "largest_force_left_ev_angstrom": 0.057, "structure_from_learned_potential": {"lattice_angstrom": [[11.444, 0.0, 0.0], [0.0, 11.444, 0.0], [0.0, 0.0, 11.444]], "sites_fractional": [["Hf", 0.8072, 0.9897, 0.2881], ["O", 0.9915, 0.1772, 0.9346], ["O", 0.8484, 0.1355, 0.3933], ["Hf", 0.0141, 0.039, 0.7955], ["O", 0.3351, 0.0605, 0.6553], ["O", 0.6642, 0.8972, 0.3506], ["O", 0.8955, 0.1249, 0.1846], ["O", 0.4406, 0.3128, 0.4465], ["O", 0.0125, 0.9244, 0.1845], ["O", 0.8235, 0.3474, 0.2167], ["O", 0.5729, 0.7031, 0.4691], ["O", 0.3528, 0.3725, 0.8318], ["O", 0.4961, 0.4795, 0.1563], ["O", 0.9068, 0.3053, 0.4979], ["Ta", 0.8778, 0.5383, 0.266], ["Hf", 0.0336, 0.0727, 0.0828], ["O", 0.8979, 0.9155, 0.7389], ["O", 0.1477, 0.3664, 0.9797], ["Hf", 0.5875, 0.6224, 0.1063], ["Ta", 0.2853, 0.6689, 0.1032], ["O", 0.5764, 0.9517, 0.5667], ["Hf", 0.2667, 0.5351, 0.8335], ["Ta", 0.3516, 0.0144, 0.232], ["O", 0.9949, 0.7073, 0.5658], ["O", 0.7517, 0.1802, 0.0043], ["O", 0.4139, 0.1563, 0.2714], ["O", 0.4149, 0.8947, 0.3286], ["Ta", 0.796, 0.8707, 0.9843], ["O", 0.254, 0.2754, 0.5918], ["O", 0.0702, 0.4681, 0.5438], ["O", 0.2607, 0.0543, 0.4016], ["O", 0.3463, 0.3192, 0.0853], ["Ta", 0.2947, 0.9676, 0.9684], ["Hf", 0.9592, 0.2631, 0.3153], ["O", 0.1999, 0.5285, 0.1642], ["O", 0.2651, 0.8039, 0.0126], ["O", 0.6854, 0.6032, 0.7226], ["O", 0.8037, 0.9994, 0.5487], ["Ta", 0.5387, 0.8572, 0.4363], ["Hf", 0.6659, 0.1496, 0.8576], ["O", 0.3394, 0.1145, 0.8995], ["Hf", 0.7138, 0.631, 0.5447], ["Ta", 0.5981, 0.3365, 0.4732], ["Ta", 0.451, 0.9371, 0.7036], ["O", 0.0874, 0.2387, 0.1763], ["O", 0.1357, 0.9953, 0.923], ["Hf", 0.4765, 0.3888, 0.9697], ["O", 0.7712, 0.8929, 0.1394], ["O", 0.6389, 0.7415, 0.9717], ["Ta", 0.0602, 0.5872, 0.6534], ["Ta", 0.021, 0.3265, 0.8641], ["Hf", 0.3035, 0.2145, 0.7604], ["Ta", 0.1943, 0.3685, 0.1369], ["O", 0.1256, 0.8542, 0.4434], ["O", 0.1945, 0.7536, 0.2272], ["O", 0.9204, 0.4323, 0.9352], ["O", 0.3628, 0.8924, 0.8333], ["O", 0.4306, 0.612, 0.7854], ["O", 0.9185, 0.8928, 0.3888], ["O", 0.9525, 0.5915, 0.7762], ["O", 0.2135, 0.0321, 0.135], ["O", 0.2813, 0.3466, 0.2926], ["O", 0.7783, 0.7889, 0.5964], ["O", 0.3497, 0.5532, 0.9897], ["O", 0.6723, 0.1037, 0.2399], ["O", 0.2061, 0.639, 0.7025], ["O", 0.4221, 0.9778, 0.0903], ["Ta", 0.7177, 0.2306, 0.1554], ["O", 0.726, 0.5886, 0.1958], ["O", 0.7033, 0.96, 0.88], ["O", 0.1331, 0.613, 0.9426], ["O", 0.5671, 0.2879, 0.8602], ["O", 0.9356, 0.3119, 0.7249], ["O", 0.5666, 0.2798, 0.0977], ["O", 0.9644, 0.6811, 0.2974], ["O", 0.1032, 0.2385, 0.4263], ["O", 0.6712, 0.2237, 0.5617], ["O", 0.9439, 0.5707, 0.1091], ["O", 0.625, 0.3307, 0.3129], ["O", 0.9889, 0.1213, 0.6206], ["O", 0.4338, 0.7011, 0.1594], ["O", 0.1286, 0.4283, 0.7609], ["Hf", 0.7214, 0.9335, 0.6928], ["Ta", 0.5787, 0.6606, 0.8258], ["O", 0.001, 0.434, 0.3012], ["O", 0.782, 0.1226, 0.7332], ["O", 0.5859, 0.5296, 0.9497], ["O", 0.9225, 0.9756, 0.9659], ["Hf", 0.0675, 0.3031, 0.5993], ["O", 0.3779, 0.8543, 0.5673], ["Hf", 0.4571, 0.3336, 0.237], ["Hf", 0.2758, 0.2295, 0.4241], ["Ta", 0.9708, 0.5944, 0.9502], ["Hf", 0.2335, 0.9478, 0.5421], ["O", 0.1347, 0.1962, 0.7702], ["O", 0.1057, 0.9387, 0.662], ["O", 0.5742, 0.8157, 0.7446], ["O", 0.881, 0.7347, 0.9481], ["Hf", 0.9498, 0.8727, 0.5649], ["O", 0.5502, 0.0551, 0.7579], ["O", 0.8108, 0.561, 0.4205], ["Ta", 0.8367, 0.1662, 0.5644], ["Ta", 0.0563, 0.8116, 0.2955], ["O", 0.6166, 0.4774, 0.5406]]}, "structure_after_r2scan": {"lattice_angstrom": [[11.411, -0.142, -0.088], [-0.142, 11.494, -0.314], [-0.088, -0.314, 11.286]], "sites_fractional": [["Hf", 0.8143, 0.9905, 0.2834], ["O", 0.9867, 0.1742, 0.9402], ["O", 0.8888, 0.1188, 0.399], ["Hf", 0.0186, 0.028, 0.803], ["O", 0.3418, 0.0604, 0.6677], ["O", 0.6654, 0.8924, 0.3297], ["O", 0.8889, 0.1332, 0.1804], ["O", 0.4467, 0.3182, 0.4684], ["O", 0.9971, 0.9374, 0.197], ["O", 0.8259, 0.3516, 0.2316], ["O", 0.5824, 0.6804, 0.4393], ["O", 0.3407, 0.3786, 0.8467], ["O", 0.5045, 0.484, 0.1529], ["O", 0.914, 0.3074, 0.496], ["Ta", 0.8829, 0.5328, 0.2507], ["Hf", 0.037, 0.074, 0.0869], ["O", 0.8858, 0.9156, 0.7378], ["O", 0.1208, 0.3749, 0.0029], ["Hf", 0.5931, 0.6246, 0.1037], ["Ta", 0.3021, 0.6888, 0.1226], ["O", 0.5618, 0.916, 0.5529], ["Hf", 0.2646, 0.5424, 0.8373], ["Ta", 0.3461, 0.0199, 0.25], ["O", 0.0013, 0.7262, 0.5565], ["O", 0.7405, 0.1913, 0.0075], ["O", 0.4022, 0.1723, 0.2818], ["O", 0.4107, 0.8982, 0.3361], ["Ta", 0.7937, 0.8668, 0.9721], ["O", 0.2549, 0.2729, 0.6037], ["O", 0.0828, 0.4851, 0.5345], ["O", 0.264, 0.0619, 0.4145], ["O", 0.3325, 0.3414, 0.093], ["Ta", 0.3009, 0.975, 0.9809], ["Hf", 0.9655, 0.2571, 0.3122], ["O", 0.2144, 0.5517, 0.1739], ["O", 0.2749, 0.8098, 0.0245], ["O", 0.6875, 0.6102, 0.7156], ["O", 0.7885, 0.0032, 0.5441], ["Ta", 0.5453, 0.8349, 0.4074], ["Hf", 0.6586, 0.1443, 0.8561], ["O", 0.3435, 0.1196, 0.9169], ["Hf", 0.7206, 0.6279, 0.5317], ["Ta", 0.6081, 0.3267, 0.473], ["Ta", 0.4435, 0.9175, 0.7009], ["O", 0.0969, 0.2263, 0.183], ["O", 0.1385, 0.9992, 0.9398], ["Hf", 0.4714, 0.3831, 0.9747], ["O", 0.7688, 0.895, 0.1273], ["O", 0.6365, 0.7386, 0.9673], ["Ta", 0.062, 0.6114, 0.6418], ["Ta", 0.0289, 0.3146, 0.8663], ["Hf", 0.311, 0.2114, 0.7731], ["Ta", 0.1737, 0.392, 0.1664], ["O", 0.103, 0.8877, 0.4457], ["O", 0.1994, 0.7821, 0.2387], ["O", 0.9104, 0.421, 0.8928], ["O", 0.3647, 0.8974, 0.8419], ["O", 0.4272, 0.5971, 0.7724], ["O", 0.8947, 0.8676, 0.3795], ["O", 0.9463, 0.5904, 0.7515], ["O", 0.2116, 0.0253, 0.1497], ["O", 0.2805, 0.366, 0.308], ["O", 0.7723, 0.7897, 0.5846], ["O", 0.3513, 0.5838, 0.9933], ["O", 0.6774, 0.1083, 0.2511], ["O", 0.2055, 0.6484, 0.7128], ["O", 0.4245, 0.9903, 0.106], ["Ta", 0.7091, 0.2341, 0.1653], ["O", 0.7353, 0.5913, 0.1914], ["O", 0.6991, 0.9628, 0.8799], ["O", 0.1194, 0.61, 0.935], ["O", 0.5388, 0.2669, 0.854], ["O", 0.9495, 0.271, 0.7057], ["O", 0.5527, 0.2719, 0.1006], ["O", 0.9815, 0.6718, 0.2757], ["O", 0.1116, 0.253, 0.425], ["O", 0.6892, 0.2104, 0.5401], ["O", 0.93, 0.5458, 0.0864], ["O", 0.6191, 0.3341, 0.3084], ["O", 0.9944, 0.0728, 0.6067], ["O", 0.4563, 0.7134, 0.1832], ["O", 0.1265, 0.4194, 0.7615], ["Hf", 0.7114, 0.934, 0.6842], ["Ta", 0.5751, 0.6524, 0.8191], ["O", 0.0308, 0.4285, 0.2652], ["O", 0.7796, 0.1277, 0.7356], ["O", 0.5812, 0.5237, 0.9425], ["O", 0.9266, 0.9666, 0.9642], ["Hf", 0.0778, 0.328, 0.5926], ["O", 0.3411, 0.8468, 0.579], ["Hf", 0.4464, 0.3454, 0.236], ["Hf", 0.284, 0.2371, 0.4306], ["Ta", 0.9598, 0.5844, 0.93], ["Hf", 0.2208, 0.9623, 0.5619], ["O", 0.143, 0.1836, 0.7878], ["O", 0.1146, 0.9245, 0.6923], ["O", 0.5635, 0.8057, 0.7435], ["O", 0.875, 0.7249, 0.9416], ["Hf", 0.9385, 0.8899, 0.5575], ["O", 0.5582, 0.0395, 0.7378], ["O", 0.8284, 0.5602, 0.4105], ["Ta", 0.8554, 0.1665, 0.5751], ["Ta", 0.0485, 0.8203, 0.2958], ["O", 0.6463, 0.4655, 0.5445]]}, "run_times": ["r²SCAN and HSE06 on the channel's crystal in our DFT code (4 atoms): 11 s on 16 vCPUs (Intel Xeon).", "melt, quench and vibrations of the glass with PET-MAD, 6 runs (104 atoms): 1,534 to 1,599 s each on 4 vCPUs (AMD EPYC).", "r²SCAN relaxation of the glass in our DFT code, 6 runs (104 atoms): 231 to 659 s each on 16 vCPUs (AMD EPYC, Intel Xeon).", "levels of the glass in our DFT code, once with HSE06 and twice with dielectric-dependent PBE0, 6 runs (104 atoms): 315 to 992 s each on 16 vCPUs (AMD EPYC, Intel Xeon).", "melt and quench of the insulator on the channel with PET-MAD, 10 runs (281 atoms): 698 to 1,864 s each on 16 vCPUs (AMD EPYC, Intel Xeon).", "r²SCAN relaxation of the stack in our DFT code, 10 runs (371 atoms): 415 to 706 s each on 16 vCPUs (AMD EPYC, Intel Xeon)."]}